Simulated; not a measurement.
{"formula": "Sc12Co6Ge", "space_group": "Im-3", "property": "plasma frequency and Fermi velocity", "method": {"name": "r²SCAN", "program": "The DFT code and BoltzTraP2 26.3.1", "known_error": "In our tests on 28 metals, its plasma frequencies missed the measured ones by 13% in the median and were mostly too high, most of all in the magnets Fe and FeSn, at 1.7 and 2.6 times the measured."}, "notes": ["BoltzTraP2 interpolated the bands from 249 irreducible k-points. The sums over the Fermi surface are at 300 K, without spin–orbit coupling. The plasma frequency is Drude's, unscreened. All electrons are taken to have one mean free path λ, which isn't calculated. Correlations that make electrons heavier are left out.", "These are the figures of the magnetic order that is given, and can change much with that order.", "The remaining notes are on the crystal's structure and ground state.", "r²SCAN puts the magnetic metals Cr, Fe and Co too low in energy beside many of their compounds, so one that has been made can seem unstable, most of all where that element is among its competing phases.", "r²SCAN can give a metal moments that are too large, or that the real one lacks, and can choose the wrong order."], "structure": {"cell": {"a": 8.91}, "sites": [["Sc", "24g", 0, 0.197, 0.2939], ["Co", "12e", 0.1196, 0, 0.5], ["Ge", "2a", 0, 0, 0]], "relaxed_in": "r²SCAN", "starting_structure": "a calculated one from the Alexandria database"}, "values": {"plasma_frequency_eV": 1.3, "rms_fermi_velocity_1e5_m_per_s": 1.75, "resistivity_times_mean_free_path_1e-16_ohm_m2": 54.5, "spin_polarisation_of_current_percent": 16}, "ground_state": {"method": "r²SCAN", "program": "dft", "energy_above_hull_meV_per_atom": 63, "magnetic_order": "ferrimagnetic"}, "notes_on_the_results": {"notes": ["The mean plasma frequency is 0.99 eV for the majority spin and 0.84 eV for the minority spin, which add in squares. In these sums the two spins have 0.24 and 0.16 states per eV and atom, with root-mean-square velocities of 1.72 and 1.79 × 10⁵ m/s. With one relaxation time, the current's spin polarisation is 16%, in favour of the majority spin."]}, "run_times": {"this_property": ["r²SCAN single point with band energies, 7 runs (19 atoms, 256 k-points, spin-polarised): from 25 s (bands at 18 k-points) to 2.5 min (bands at 320 k-points) on 16 vCPUs (AMD EPYC), summing to 9.9 min.", "BoltzTraP2, band interpolation and Boltzmann transport, 4 runs (19 atoms, 18 bands): from 8 s (18 irreducible k-points) to 10 s (249 irreducible k-points) on 4 vCPUs (AMD EPYC), summing to 34 s.", "Together these used 2.7 vCPU-hours."]}}